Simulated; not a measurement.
{"formula": "InTaO4", "space_group": "P2/c", "property": "point defect", "of": {"defect": "In on Ta's site"}, "method": {"name": "HSE06 supercell at one k-point, with the atoms held where r²SCAN left them after a search in PBEsol, and corrected for its size", "program": "VASP 6.6.1, with our DFT code for the band gap and the permittivities, and pydefect 0.10.1 for the correction", "known_error": "This sort of defect wasn't checked systematically, but donors' levels deeper than 0.1 eV were 0.3 eV from measured ones on average, and anion vacancies' 0.5 eV; it binds localised holes less deeply than our study in r²SCAN, by up to 2 eV in the widest gaps."}, "notes": ["Charges from +4 to −2 were calculated, in a supercell of 96 atoms whose images lie 11.3 Å apart. There, at one mean-value k-point, away from Γ, VASP relaxed 23 defect structures with PBEsol, and then, with r²SCAN, the best at each charge that the defect held. A relaxation stops, often at its first step in the second functional, once it is predicted to gain under 4 meV more in the first or 8 meV in the second, and that gain is counted. One that runs out of steps may have up to 50 meV left. The size correction (after Kumagai and Oba) uses a static permittivity of 15 to 21 by axis.", "VASP then ran HSE06 on seven of the defect's structures and on the perfect cell, with the atoms held. Those are the states that were stable in r²SCAN or might become so, and the hybrid hasn't tested any other charge. The valence-band top is the perfect cell's highest level, moved by r²SCAN's step from its k-point to the true top, and the gap of 5.3 eV is HSE06's by our DFT code. These values leave out spin–orbit coupling, which hardly changes the ground state's gap.", "In such a compound of Ta, HSE06's gap may be too wide as well as too narrow, and the levels' depths err with it.", "The remaining notes are on the crystal's structure and ground state.", "In a wide-gap oxide of Ti, V, Nb, Ta, Mo or W, the gap in r²SCAN is typically 0 to 15% below the measured edge of absorption, by our tests."], "caution": "Some of these results are doubtful; see the notes after them.", "values": {"host_band_gap_eV": 5.3, "stable_charges": null, "transition_levels": [{"charges": "+3/+2", "above_valence_band_eV": null, "below_conduction_band_eV": null}, {"charges": "+2/+1", "above_valence_band_eV": null, "below_conduction_band_eV": null}, {"charges": "+1/0", "above_valence_band_eV": null, "below_conduction_band_eV": null}, {"charges": "0/-1", "above_valence_band_eV": 1.19, "below_conduction_band_eV": 4.11}, {"charges": "-1/-2", "above_valence_band_eV": 1.46, "below_conduction_band_eV": 3.84}]}, "structure": {"cell": {"a": 4.842, "b": 5.799, "c": 5.168, "beta": 91.31}, "sites": [["In", "2e", 0, 0.1771, 0.25], ["Ta", "2f", 0.5, 0.6732, 0.25], ["O", "4g", 0.2404, 0.1202, 0.5993], ["O", "4g", 0.2856, 0.397, 0.0633]], "relaxed_in": "r²SCAN", "starting_structure": "a measured one from the Crystallography Open Database"}, "ground_state": {"method": "r²SCAN", "program": "our DFT code", "energy_above_hull_meV_per_atom": 0, "magnetic_order": "none"}, "notes_on_the_results": {"notes": ["The study in r²SCAN has these doubts. At a charge of +1, but for the move of the valence-band top to HSE06's, holes are bound hardly more deeply than in the perfect crystal, if at all, and may lie on the host. So that charge isn't counted. By this method a hole also traps itself in the perfect crystal, by 0.60 eV, so no more than the rest of its depth binds it to the defect. Whether a charge more positive than 0 is stable isn't known, since that turns on an energy that this method can't give. The hybrid ran only on its structures, so a level beside a charge of +1 isn't settled here either.", "As the Fermi level rises through the gap, the defect's charge seems to go from +3 to +2, then +1, then 0, then −1, then −2. (+3/+2) isn't settled, and came out 0.33 eV above the valence-band top and 4.97 eV below the conduction-band bottom. (+2/+1) isn't settled, and came out 0.91 eV above the valence-band top and 4.39 eV below the conduction-band bottom. (+1/0) isn't settled, and came out 0.92 eV above the valence-band top and 4.38 eV below the conduction-band bottom. (0/−1) lies 1.19 eV above the valence-band top and 4.11 eV below the conduction-band bottom. (−1/−2) lies 1.46 eV above the valence-band top and 3.84 eV below the conduction-band bottom.", "Counting from the valence-band top, the study from r²SCAN's energies, in the same gap, has (+3/+2) at 0.52 eV; (+2/+1) at 0.69 eV; (+1/0) at 0.80 eV; (0/−1) unsettled at 0.92 eV; (−1/−2) at 1.80 eV. That study's energy at a charge of −1 isn't plain r²SCAN's, whose self-interaction tends to spread a carrier. The trapped hole's energy is taken from its orbital, as calculated in the same structure without that carrier. Not all of that study's levels are settled.", "At a charge of −2, it has 6 O at 2.05 to 2.25 Å, where Ta had 6 O at 1.89 to 2.13 Å. At a charge of −1, with one unpaired electron and 83% of the atoms' spin on one O, it has 6 O at 2.04 to 2.23 Å, where Ta had 6 O at 1.89 to 2.13 Å. At a charge of 0, with two unpaired electrons and 82% of the atoms' spin on two O, it has 6 O at 2.09 to 2.15 Å, where Ta had 6 O at 1.89 to 2.13 Å. At a charge of +1, with one unpaired electron and 81% of the atoms' spin on one O, it has 6 O at 2.09 to 2.18 Å, where Ta had 6 O at 1.89 to 2.13 Å, and 2 O atoms have moved 0.8 Å off their sites. At a charge of +2, it has 6 O at 2.06 to 2.38 Å, where Ta had 6 O at 1.89 to 2.13 Å, and lies 0.3 Å off the site, and one O atom has moved 1.7 Å off its site.", "At a charge of +2, HSE06 leaves a force of 1.7 eV/Å, net of any in the perfect cell, on an atom, so that state might gain up to some tenths of an eV by relaxing. With self-interaction taken out, the study in r²SCAN traps a hole 1.80 eV from the valence-band top, at a charge of −1. Methods can differ by half an eV or more on such a carrier, even on one structure.", "Each charge's spin was chosen in PBEsol, at a k-point that splits degenerate levels, so a higher one may be the true one. This In has no valence electron left to give once the defect's charge is −2, so at +2 the further holes are on the host's atoms, some of which may have formed a new bond. Only the nearest neighbours are listed, so longer bonds may be left out."]}, "run_times": {"this_property": ["Our DFT code, r²SCAN single point (12 atoms, 72 k-points): 6 s on 4 vCPUs (AMD EPYC 9R45).", "Our DFT code, HSE06 single point with band energies (12 atoms, 36 k-points, bands at 8 k-points): 49 s on 16 vCPUs (AMD EPYC).", "Our DFT code, r²SCAN single point with band energies (12 atoms, 128 k-points, bands at 4 k-points): 11 s on 4 vCPUs (AMD EPYC).", "Our DFT code, r²SCAN DFPT Γ-point phonons, permittivity and Born charges with their ground state (12 atoms, 72 k-points, further k-points of its own for the field's response): 18 s on 16 vCPUs (AMD EPYC).", "pydefect, finite-size charge corrections, 37 runs: 2 to 4 s each on 4 vCPUs (AMD EPYC), summing to 89 s.", "Its runs, timed or not, include those on the perfect crystal, and the semilocal search for the defect's structures."]}}